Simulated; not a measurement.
{"formula": "Zn2SnGeP4", "space_group": "I-4", "property": "phonon spectrum", "method": {"name": "harmonic phonons by finite displacements in r²SCAN", "program": "The DFT code for the forces and phonopy 4.13 for the interpolation, with our own scripts for the force constants and sums", "known_error": "In our tests of r²SCAN on insulators without moments, the highest optical frequency at Γ, without any longitudinal shift, was typically 1.3% from the measured one (91 crystals) and the entropy at 298 K 1.2% (62), with nine in ten within about 6 and 4%, but one soft polar mode was 30% too low."}, "notes": ["The force constants are from frozen waves at 4 distinct wavevectors, on a superlattice that is at least 11 Å across.", "The LO–TO splitting is from Born charges and ε∞ found by perturbation theory with r²SCAN.", "The optical frequencies at Γ are without the shift of the longitudinal modes.", "The sums over the modes are given whether or not the crystal survives to each temperature, and leave out anharmonicity and thermal expansion.", "An instability between the calculated wavevectors could be missed, as could a weak one to a uniform strain.", "The Debye temperature is that of a Debye spectrum with the same mean frequency, and can lie far from the usual one, which rests on the sound waves.", "The dispersion's lines are in the reciprocal axes of the conventional cell, and run from Γ up to the wave that doubles the primitive cell. A point with * is interpolated, which is least sure for the lowest branches, and can make a real mode imaginary. At ζ = 0 the longitudinal modes have their shift for that direction.", "Wavevectors q are in the reciprocal axes of the conventional cell.", "The values leave out spin–orbit coupling.", "The remaining notes are on the crystal's structure and ground state.", "The gap in r²SCAN is typically 20 to 30% too narrow, by our tests."], "structure": {"cell": {"a": 5.548, "c": 11.036}, "sites": [["Zn", "2a", 0, 0, 0], ["Zn", "2c", 0, 0.5, 0.25], ["Sn", "2b", 0, 0, 0.5], ["Ge", "2d", 0, 0.5, 0.75], ["P", "8g", 0.2349, 0.2417, 0.8694]], "relaxed_in": "r²SCAN", "starting_structure": "a calculated one from the Open Quantum Materials Database"}, "values": {"has_imaginary_modes": false, "highest_frequency_cm-1": 381, "optical_frequencies_at_gamma_cm-1": [93, 93, 108, 120, 129, 129, 189, 189, 223, 309, 316, 317, 317, 324, 339, 339, 350, 358, 358, 370, 375], "highest_longitudinal_frequency_at_gamma_cm-1": 381, "frequencies_at_zone_boundary_cm-1": {"q = (1/2, 1/2, 0)": [69, 72, 72, 78, 85, 91, 117, 120, 168, 175, 203, 207, 306, 316, 316, 320, 334, 343, 354, 355, 357, 358, 368, 372], "q = (0, 0, 1)": [75, 75, 86, 86, 90, 97, 97, 104, 144, 160, 213, 213, 313, 313, 318, 337, 340, 340, 343, 355, 360, 360, 362, 375], "q = (1/2, 0, 1/2)": [78, 87, 92, 95, 101, 108, 128, 130, 149, 159, 184, 191, 301, 306, 323, 325, 328, 336, 344, 355, 366, 369, 375, 377]}, "dispersion_cm-1": {"(ζ, 0, 0)": {"ζ = 0": [0, 0, 0, 93, 93, 108, 120, 129, 129, 189, 190, 223, 309, 316, 317, 321, 324, 339, 348, 350, 359, 370, 374, 375], "ζ = 1/4*": [47, 55, 73, 97, 101, 102, 115, 126, 131, 185, 186, 212, 304, 312, 320, 323, 325, 334, 342, 356, 363, 372, 375, 375], "ζ = 1/2*": [79, 85, 88, 92, 105, 114, 124, 129, 144, 169, 177, 194, 299, 306, 326, 326, 328, 335, 343, 354, 366, 368, 375, 377], "ζ = 3/4*": [82, 85, 89, 94, 96, 101, 105, 112, 149, 163, 195, 205, 306, 308, 323, 332, 334, 341, 343, 357, 360, 362, 370, 374], "ζ = 1": [75, 75, 86, 86, 90, 97, 97, 104, 144, 160, 213, 213, 313, 313, 318, 337, 340, 340, 343, 355, 360, 360, 362, 375]}, "(ζ, ζ, 0)": {"ζ = 0": [0, 0, 0, 93, 93, 108, 120, 129, 129, 189, 190, 223, 309, 316, 317, 321, 324, 339, 348, 350, 359, 370, 374, 375], "ζ = 1/8*": [31, 37, 57, 93, 101, 103, 115, 126, 132, 186, 191, 217, 306, 315, 318, 320, 327, 336, 342, 357, 360, 368, 373, 378], "ζ = 1/4*": [55, 72, 89, 93, 98, 101, 115, 120, 129, 183, 196, 206, 302, 313, 320, 322, 329, 333, 342, 358, 362, 368, 372, 377], "ζ = 3/8*": [70, 78, 81, 85, 94, 95, 104, 125, 148, 184, 201, 204, 303, 313, 319, 321, 332, 338, 345, 358, 361, 364, 368, 375], "ζ = 1/2": [69, 72, 72, 78, 85, 91, 117, 120, 168, 175, 203, 207, 306, 316, 316, 320, 334, 343, 354, 355, 357, 358, 368, 372]}, "(0, 0, ζ)": {"ζ = 0": [0, 0, 0, 93, 93, 108, 120, 129, 129, 189, 189, 224, 309, 316, 317, 317, 339, 339, 343, 350, 359, 359, 374, 381], "ζ = 1/4*": [23, 23, 41, 94, 94, 106, 118, 123, 123, 194, 194, 218, 310, 317, 317, 318, 339, 339, 343, 352, 359, 359, 372, 381], "ζ = 1/2*": [45, 45, 79, 93, 93, 99, 112, 112, 114, 203, 203, 203, 312, 315, 315, 324, 340, 340, 344, 355, 359, 359, 368, 378], "ζ = 3/4*": [65, 65, 90, 90, 92, 102, 102, 105, 120, 181, 211, 211, 314, 314, 316, 332, 340, 340, 343, 357, 360, 360, 363, 376], "ζ = 1": [75, 75, 86, 86, 90, 97, 97, 104, 144, 160, 213, 213, 313, 313, 318, 337, 340, 340, 343, 355, 360, 360, 362, 375]}}, "density_of_states": {"bin_width_cm-1": 20, "percent_of_modes": [0, 0, 1, 6, 13, 9, 5, 1, 3, 8, 2, 0, 0, 0, 0, 11, 13, 10, 16, 0]}, "mean_frequency_cm-1": 232, "mean_frequency_by_element_cm-1": {"Zn": 151, "Sn": 141, "Ge": 195, "P": 305}, "debye_temperature_of_the_mean_frequency_K": 445, "widest_gap_cm-1": 75, "branch_groups": [{"branches": 12, "range_cm-1": [0, 224], "kinetic_energy_percent": {"Zn": 44, "Sn": 22, "Ge": 19, "P": 16}}, {"branches": 12, "range_cm-1": [299, 381], "kinetic_energy_percent": {"P": 84}}], "zero_point_energy_meV_per_atom": 43.2, "vibrational_free_energy_meV_per_atom": {"50 K": 43, "100 K": 40, "200 K": 25, "298 K": 1, "600 K": -114, "1000 K": -324}, "vibrational_entropy_J_per_K_mol_atoms": {"50 K": 2.6, "100 K": 8.5, "200 K": 19.4, "298 K": 27.7, "600 K": 44.0, "1000 K": 56.5}, "isochoric_heat_capacity_J_per_K_mol_atoms": {"50 K": 5.5, "100 K": 11.9, "200 K": 19.3, "298 K": 22.1, "600 K": 24.2, "1000 K": 24.7}, "isochoric_specific_heat_at_298_K_J_per_g_K": 0.396, "mean_on_site_force_constant_N_per_m": {"Zn": 112, "Sn": 198, "Ge": 207, "P": 184}, "rms_displacement_along_one_axis_at_298_K_Å": {"Zn": 0.097, "Sn": 0.084, "Ge": 0.081, "P": 0.083}, "rms_displacement_along_one_axis_at_0_K_Å": {"Zn": 0.046, "Sn": 0.037, "Ge": 0.04, "P": 0.048}, "rms_displacement_by_axis_at_298_K_Å": {"Zn": {"c": 0.097, "perpendicular to c": 0.097}, "Sn": {"c": 0.083, "perpendicular to c": 0.085}, "Ge": {"c": 0.079, "perpendicular to c": 0.082}, "P": {"c": 0.083, "perpendicular to c": 0.083}}}, "ground_state": {"method": "r²SCAN", "program": "dft", "energy_above_hull_meV_per_atom": 7, "magnetic_order": "none"}, "notes_on_the_results": {"notes": ["The zone's boundary is listed only where a wave doubles the cell. The softest mode there has 48% of its kinetic energy on Sn, 31% on Zn and 20% on P, and moves the atoms mostly perpendicular to c."]}, "run_times": {"this_property": ["r²SCAN single point, 15 runs (8 atoms, 128 k-points): 13 to 22 s each on 4 vCPUs (AMD EPYC), summing to 4.2 min.", "r²SCAN single point, 44 runs (16 atoms, 64 k-points): 8 to 20 s each on 16 vCPUs, summing to 8.5 min.", "r²SCAN DFPT permittivity and Born charges with their ground state (8 atoms, 5×5×5 k-mesh, 9×9×9 k-mesh for the density and further k-points of its own for the field's response): 66 s on 16 vCPUs (AMD EPYC).", "phonopy, phonon spectrum and thermal properties from given force constants (8 atoms): 4 s on 4 vCPUs (AMD EPYC).", "phonopy, phonon density of states from given force constants (8 atoms): 3 s on 4 vCPUs (AMD EPYC).", "phonopy, phonon dispersion from given force constants (8 atoms): 2 s on 4 vCPUs (AMD EPYC).", "Together these used 2.9 vCPU-hours."]}}